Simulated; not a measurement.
{"formula": "Ba2AuO2Br", "space_group": "R-3m", "property": "spin–orbit splittings at the band edges", "method": {"name": "r²SCAN with spin–orbit coupling", "program": "dft", "known_error": "In our tests on 11 semiconductors with no atom heavier than tellurium, r²SCAN's split-off energies were typically 5% under the measured ones (in Carrier and Wei, arXiv:cond-mat/0403409), while its gaps are usually too narrow, and its spin splittings have had only one test against measurement (Sakano et al., arXiv:1205.3005)."}, "notes": ["The bands, and so the gap, were made self-consistent with spin–orbit coupling, with no atom moved.", "The crystal has an inversion, which with time reversal keeps every level twofold, so no band's spins are split.", "Coordinates of k are in the reciprocal axes of the conventional cell.", "The remaining notes are on the crystal's structure and ground state.", "In our tests on compounds of Rh, Ir, Pd, Pt or Au with oxygen or a halogen, the gap in r²SCAN+rVV10 was typically 30 to 50% narrower than HSE06's, which may itself be too wide.", "With spin–orbit coupling a gap in r²SCAN+rVV10 is usually too narrow, so it needn't be nearer the real one than the gap without."], "structure": {"cell": {"a": 4.317, "c": 29.646}, "sites": [["Ba", "6c", 0, 0, 0.2462], ["Au", "3a", 0, 0, 0], ["O", "6c", 0, 0, 0.0674], ["Br", "3b", 0, 0, 0.5]], "relaxed_in": "r²SCAN+rVV10", "starting_structure": "a calculated one, made by putting other elements into a structure from the Materials Project or the Crystallography Open Database and relaxing it with the learned potential PET-OMat"}, "values": {"r²SCAN_gap_without_the_coupling_eV": 2.57, "r²SCAN_gap_with_the_coupling_eV": 2.45, "valence_top_at": "near k = (0.24, 0.38, 1.06)", "conduction_bottom_at": "zone-boundary point k = (0.5, 0, 0.5)", "valence_spin_splitting_meV": 0, "valence_spin_splitting_coefficient_α_eV_Å": 0, "conduction_spin_splitting_meV": 0, "conduction_spin_splitting_coefficient_α_eV_Å": 0}, "ground_state": {"method": "r²SCAN+rVV10", "program": "dft", "energy_above_hull_meV_per_atom": 10, "magnetic_order": "none"}, "notes_on_the_results": {"notes": ["Without the coupling, neither edge is a threefold level that lies clear of the other bands, so no split-off energy is given."]}, "run_times": {"this_property": ["r²SCAN single point, 2 runs (6 atoms): 5 s (64 k-points) and 9 s (338 k-points) on 4 vCPUs (Intel Xeon).", "r²SCAN single point with band energies, 2 runs (6 atoms, 64 k-points): 5 s (bands at 49 k-points) and 6 s (bands at 25 k-points) on 4 vCPUs.", "r²SCAN+SOC single point with band energies (6 atoms, 64 k-points, with a search for the band edges over many further k-points): 4 s on 16 vCPUs (AMD EPYC).", "Together these used 2.7 vCPU-minutes."]}}